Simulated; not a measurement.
{"formula": "Ti4InSiN2", "space_group": "P-6m2", "property": "plasma frequency and Fermi velocity", "method": {"name": "r²SCAN", "program": "The DFT code and BoltzTraP2 26.3.1", "known_error": "In our tests on 28 metals, its plasma frequencies missed the measured ones by 13% in the median and were mostly too high, most of all in the magnets Fe and FeSn, at 1.7 and 2.6 times the measured."}, "notes": ["BoltzTraP2 interpolated the bands from 156 irreducible k-points. The sums over the Fermi surface are at 300 K, without spin–orbit coupling. The plasma frequency is Drude's, unscreened. All electrons are taken to have one mean free path λ, which isn't calculated. Correlations that make electrons heavier are left out."], "structure": {"cell": {"a": 3.036, "c": 13.333}, "sites": [["Ti", "2g", 0, 0, 0.3511], ["Ti", "2h", "1/3", "2/3", 0.1801], ["In", "1a", 0, 0, 0], ["Si", "1d", "1/3", "2/3", 0.5], ["N", "2i", "2/3", "1/3", 0.2629]], "relaxed_in": "r²SCAN", "starting_structure": "a calculated one from the Open Quantum Materials Database"}, "values": {"plasma_frequency_eV": 3.92, "rms_fermi_velocity_1e5_m_per_s": 3.8, "resistivity_times_mean_free_path_1e-16_ohm_m2": 14.2, "lowest_plasma_frequency_eV": 2.73, "highest_plasma_frequency_eV": 4.4, "resistivity_times_mean_free_path_along_best_axis_1e-16_ohm_m2": 11.8, "resistivity_times_mean_free_path_along_worst_axis_1e-16_ohm_m2": 23.8}, "ground_state": {"method": "r²SCAN", "program": "dft", "energy_above_hull_meV_per_atom": 57, "magnetic_order": "none"}, "notes_on_the_results": {"notes": ["The plasma frequency is 4.40 eV in the ab plane and 2.73 along c, with a root mean square of 3.92. On their own k-mesh, these sums have 0.54 states per eV and atom at the Fermi level.", "The resistivity times λ is 11.8 × 10⁻¹⁶ Ω m² in the ab plane and 23.8 along c, with a harmonic mean of 14.2."]}, "run_times": {"this_property": ["r²SCAN single point with band energies, 2 runs (8 atoms, 507 k-points): 13 s (bands at 81 k-points) and 18 s (bands at 156 k-points) on 4 vCPUs (AMD EPYC).", "r²SCAN single point with band energies (8 atoms, 507 k-points, bands at 320 k-points): 11 s on 16 vCPUs (AMD EPYC).", "BoltzTraP2, band interpolation and Boltzmann transport, 2 runs (8 atoms, 7 bands): 3 s (81 irreducible k-points) and 3 s (156 irreducible k-points) on 4 vCPUs (AMD EPYC).", "Together these used 5.4 vCPU-minutes."]}}